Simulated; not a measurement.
{"formula": "SrNiCuSi", "space_group": "P-3m1", "property": "relaxed structure and formation energy", "method": {"name": "r²SCAN", "program": "dft", "known_error": "On alloys and other crystals with few anions or none in our tests, it missed measured formation enthalpies by 0.05 eV per atom and volumes by 1.5% on average. Its competing phases and elements may have used any of our builds. Put on one zero, their energies agreed within 0.13 meV per atom in nine of ten, but about one magnetic run in fifty ended in another state."}, "notes": ["A learned potential took the relaxation's first steps, and DFT finished it. No distortion of lower symmetry was looked for, except any that an order of spins or orbitals brings, so the crystal may be unstable against one.", "The hull is built from a list of measured and predicted phases of these elements, in the same method. Most of those were relaxed by a learned potential and then loosely by DFT, which in a few left the potential's cell as it was.", "In our tests the cohesive energies of 22 transition metals missed by 0.4 eV per atom on average, and a compound carries its elements' errors in proportion.", "The states at the Fermi level are averaged over about 0.1 eV.", "A label such as Si1 counts that element's sites, in the structure's order.", "The formation energy is relative to fcc Sr (ferromagnetic in r²SCAN, unlike the real metal; the moments lower that metal by about 8 meV per Sr atom), ferromagnetic fcc Ni, fcc Cu and diamond Si.", "Our list of phases has no other structure of this formula, so none was compared."], "structure": {"cell": {"a": 4.062, "c": 10.561}, "sites": [["Sr", "2d", "1/3", "2/3", 0.2439], ["Ni", "2d", "1/3", "2/3", 0.9656], ["Cu", "2d", "1/3", "2/3", 0.5342], ["Si", "1a", 0, 0, 0], ["Si", "1b", 0, 0, 0.5]], "relaxed_in": "r²SCAN", "before_relaxation": {"source": "a calculated one from the Open Quantum Materials Database", "space_group": "P-3m1", "cell": {"a": 4.09, "c": 10.529}, "sites": [["Sr", "2d", "1/3", "2/3", 0.2443], ["Ni", "2d", "1/3", "2/3", 0.9646], ["Cu", "2d", "1/3", "2/3", 0.538], ["Si", "1a", 0, 0, 0], ["Si", "1b", 0, 0, 0.5]]}}, "values": {"formation_energy_eV_per_atom": -0.408, "energy_above_hull_meV_per_atom": 10, "cohesive_energy_eV_per_atom": 4.16, "band_gap_eV": 0.0, "states_at_fermi_level_per_eV_per_atom": 0.38, "unenhanced_sommerfeld_coefficient_mJ_per_K2_per_mol_of_atoms": 0.89, "density_g_per_cm3": 5.24, "volume_Å3_per_atom": 18.87, "magnetic_order": "none", "dimensions_of_bonding": 3, "is_polar": false, "nearest_neighbours_Å": {"Cu–Si": 2.37, "Ni–Si": 2.37, "Sr–Ni": 2.94}, "neighbours": {"Sr": "4 Ni (1 at 2.94 and 3 at 3.22 Å), 4 Cu (1 at 3.07 and 3 at 3.32 Å) and 6 Si (3 at 3.48 and 3 at 3.58 Å)", "Ni": "3 Si at 2.37 Å, 3 Ni at 2.46 Å and 4 Sr (1 at 2.94 and 3 at 3.22 Å)", "Cu": "3 Si at 2.37 Å, 3 Cu at 2.45 Å and 4 Sr (1 at 3.07 and 3 at 3.32 Å)", "Si1": "6 Ni at 2.37 Å and 6 Sr at 3.48 Å [icosahedron]", "Si2": "6 Cu at 2.37 Å and 6 Sr at 3.58 Å"}, "lowest_mixture_of_other_formulas": [{"formula": "SrNiSi", "space_group": "P2_13", "share_of_atoms": 0.621, "formation_energy_eV_per_atom": -0.552, "structure_is_by_analogy": true}, {"formula": "SrCu13", "space_group": "Fm-3c", "share_of_atoms": 0.241, "formation_energy_eV_per_atom": -0.031, "structure_is_by_analogy": true}, {"formula": "SrNi5Si3", "space_group": "Cmcm", "share_of_atoms": 0.078, "formation_energy_eV_per_atom": -0.587, "structure_is_from": "Alexandria"}, {"formula": "Sr2Cu3Si2", "space_group": "R-3m", "share_of_atoms": 0.06, "formation_energy_eV_per_atom": -0.369, "structure_is_from": "our own calculations"}], "energy_above_that_mixture_meV_per_atom": 10}, "notes_on_the_results": {"notes": ["No lower state came from starting with parallel or opposed spins."]}, "run_times": {"relaxation_and_ground_state": ["The learned potential PET-OMat, first guess at the structure, which DFT may not use (8 atoms): 8 s on 4 vCPUs (Intel Xeon).", "r²SCAN single point, 8 runs (8 atoms): from 8 s (243 k-points, light settings) to 22 s (243 k-points, spin-polarised, light settings) on 4 vCPUs (Intel Xeon), summing to 2.1 min.", "r²SCAN single point, 3 runs (16 atoms, 144 k-points, spin-polarised, light settings): 9 to 23 s each on 16 vCPUs, summing to 46 s.", "r²SCAN relaxation (8 atoms, 243 k-points, 5 steps): 22 s on 4 vCPUs (Intel Xeon).", "r²SCAN single point with band energies (8 atoms, 400 k-points, bands at 206 k-points): 10 s on 16 vCPUs (Intel Xeon).", "Together these used 25 vCPU-minutes."]}}